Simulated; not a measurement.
{"formula": "LiVO2", "space_group": "C2/m", "property": "lattice thermal conductivity", "of": {"temperature_K": 300}, "method": {"name": "the phonons' Boltzmann equation with three-phonon, four-phonon and isotope scattering but none by spins, and wave-like tunnelling between branches, on forces from r²SCAN+U", "program": "The DFT code, phono3py 4.13 and FourPhonon 1.3, with our own scripts for the force constants", "known_error": "In our test of r²SCAN near 300 K on 44 crystals that are bonded in three dimensions, it lay typically 13% above single crystals' measured values and 50% above polycrystals', and one in ten was off by a factor of 2. None of those was a metal or a magnet, or held hydrogen."}, "notes": ["The conductivity is a mean over directions, for the perfect lattice as it is at 0 K, whether or not that survives to this temperature.", "The force constants were fitted to the forces in 140 randomly displaced supercells, with Born charges found by perturbation theory with PBEsol+U, on the crystal as relaxed in that, with a U of 2.4 eV on V.", "The forces are those of the antiferromagnetic state that was calculated, at 0 K. Heat that the spins carry is left out, and so is their scattering of phonons. That scattering would lower the lattice's part, above all where the spins are disordered. In our test at 300 K, MnF₂, MnO and MnTe, and NiO and Fe₂O₃ with a U, came out at 0.7 to 1.4 times their measured conductivities, but Cr₂O₃ at 3.4 times.", "The strongest bonds set the cubic forces' share, which says little of a loosely held atom.", "The carriers' medians are weighted by the heat that each mode carries, and that of the free path needn't be the product of the other two. These medians follow whichever modes still carry the heat, so more scattering can raise them.", "The carriers' speed along a direction is only its part that way, and the figures that name no direction are of the mean.", "Branches are counted from the lowest at each wavevector.", "The phonons' mesh has 4,114 wavevectors, and a listed mode's share of the heat is that of all its equivalent wavevectors together. The modes nearest Γ also stand for the longer waves that the mesh misses, so their shares, and those of the lowest frequencies, depend on the mesh.", "Tunnelling between branches is in the conductivity, and is left out of the shares of the heat and of the medians.", "The crystal is taken as perfectly ordered, and any mixing of its elements on one kind of site, as in a solid solution, would usually lower the conductivity, and greatly if their masses differ widely.", "The heat capacity and the diffusivity too are the vibrations' alone.", "Wavevectors q are in the reciprocal axes of the conventional cell.", "The remaining notes are on the crystal's structure and ground state.", "In our tests on oxides, the gap in r²SCAN with a U missed measured ones by 0.5 eV on average, and was about as often too wide as too narrow.", "r²SCAN+U can choose the wrong magnetic order, or give one to a crystal that really has none.", "With a U, an order of the d orbitals can distort a crystal far more than it really does."], "caution": "The crystal's structure or ground state is in some doubt; see the notes after the results.", "structure": {"cell": {"a": 5.087, "b": 2.905, "c": 5.153, "beta": 110.09}, "sites": [["Li", "2a", 0, 0, 0], ["V", "2d", 0, 0.5, 0.5], ["O", "4i", 0.2402, 0, 0.7315]], "relaxed_in": "r²SCAN+U (U = 1 eV on V)", "starting_structure": "a calculated one from the Materials Project"}, "values": {"conductivity_W_per_m_K": 11, "conductivity_by_axis_W_per_m_K": {"a": 13, "b": 13, "c": 6.8}, "principal_conductivities_W_per_m_K": [6.1, 13, 13], "isotopically_pure_conductivity_W_per_m_K": 11, "conductivity_in_100_nm_grains_W_per_m_K": 8.7, "conductivity_by_axis_within_one_100_nm_grain_W_per_m_K": {"a": 10, "b": 11, "c": 4.8}, "frequency_below_which_heat_is_carried_in_100_nm_grains_cm-1": {"50%": 176, "90%": 412}, "percent_of_heat_by_the_lowest_three_branches_in_100_nm_grains": 81, "lattice_thermal_diffusivity_mm2_per_s": 3.1, "isochoric_heat_capacity_MJ_per_m3_K": 3.52, "heat_carriers": {"median_free_path_nm": 13, "median_speed_km_per_s": 4.4, "median_lifetime_ps": 2.9, "percent_of_heat_capacity_that_carries_half_the_heat": 2.6}, "heat_carriers_along_the_best_direction": {"median_speed_km_per_s": 3.3, "median_lifetime_ps": 2.4, "percent_of_heat_capacity_that_carries_half_the_heat": 2.2}, "heat_carriers_along_the_worst_direction": {"median_speed_km_per_s": 2.8, "median_lifetime_ps": 5.1, "percent_of_heat_capacity_that_carries_half_the_heat": 0.41}, "frequency_below_which_heat_is_carried_cm-1": {"50%": 153, "90%": 357}, "percent_of_heat_by_frequency_cm-1": {"0 to 50": 11, "50 to 100": 19, "100 to 150": 18, "150 to 200": 19, "200 to 250": 15, "250 to 300": 5, "300 to 350": 2, "350 to 400": 1, "400 to 450": 3, "450 to 500": 2, "over 500": 4}, "percent_of_heat_by_branch": {"1": 16, "2": 39, "3": 29, "4": 3, "5": 2, "6": 1, "7 to 12": 10}, "modes_that_carry_the_most_heat": [{"branch": 3, "at": "q = (0, 0, 1/11)", "equivalent_wavevectors": 2, "frequency_cm-1": 46, "speed_km_per_s": 7.3, "lifetime_ps": 48, "percent_of_heat": 2.3}, {"branch": 2, "at": "q = (1/11, 0, −1/11)", "equivalent_wavevectors": 2, "frequency_cm-1": 35, "speed_km_per_s": 4.8, "lifetime_ps": 100, "percent_of_heat": 2.2}, {"branch": 3, "at": "q = (1/11, 0, 0)", "equivalent_wavevectors": 2, "frequency_cm-1": 52, "speed_km_per_s": 8.1, "lifetime_ps": 32, "percent_of_heat": 1.9}, {"branch": 3, "at": "q = (1/11, 1/17, −1/11)", "equivalent_wavevectors": 4, "frequency_cm-1": 81, "speed_km_per_s": 8.2, "lifetime_ps": 10, "percent_of_heat": 1.1}, {"branch": 3, "at": "q = (0, 1/17, 0)", "equivalent_wavevectors": 2, "frequency_cm-1": 59, "speed_km_per_s": 8.7, "lifetime_ps": 13, "percent_of_heat": 1.0}, {"branch": 2, "at": "q = (0, 1/17, 1/11)", "equivalent_wavevectors": 4, "frequency_cm-1": 50, "speed_km_per_s": 5.4, "lifetime_ps": 20, "percent_of_heat": 1.0}, {"branch": 2, "at": "q = (1/11, 1/17, 0)", "equivalent_wavevectors": 4, "frequency_cm-1": 47, "speed_km_per_s": 5.4, "lifetime_ps": 19, "percent_of_heat": 1.0}, {"branch": 1, "at": "q = (1/11, 0, −1/11)", "equivalent_wavevectors": 2, "frequency_cm-1": 34, "speed_km_per_s": 4.8, "lifetime_ps": 37, "percent_of_heat": 0.8}], "heat_capacity_weighted_anharmonic_linewidth_percent_of_frequency": 2.4, "cubic_forces_at_classical_thermal_displacements_percent_of_harmonic": 16, "four_phonon_percent_of_heat_carrying_phonons_scattering": 10, "tunnelling_percent_of_conductivity": 3}, "ground_state": {"method": "r²SCAN+U", "program": "dft", "energy_above_hull_meV_per_atom": 0, "magnetic_order": "antiferromagnetic", "kind_of_order_is_decided_in_this_method": false}, "notes_on_the_results": {"notes": ["The direction of the lowest principal value lies 2° from the normal to a and b.", "The conductivity would be 13% higher without four-phonon scattering, and 1% lower in the relaxation-time approximation.", "Our own correction for the longest sound waves, which phono3py's mesh samples poorly, gives 7% of the conductivity.", "The grains' walls are taken to scatter every phonon. The conductivity in grains includes 0.32 W/(m K) of tunnelling, which was calculated again with the walls' scattering added to the modes' widths. The values by axis within one grain include tunnelling.", "By the fitted force constants, the lowest optical mode at Γ is 232 cm⁻¹, moving the atoms mostly along a, with 92% of its kinetic energy on Li; and the lowest mode of the waves that double the cell, at q = (0, 0, 1/2), is 88 cm⁻¹, moving the atoms mostly along b, with 65% of its kinetic energy on V and 35% on O. A mode can be low because its atoms are heavy, so these shares needn't show which atom is held most loosely.", "A separate calculation of its harmonic spectrum, by frozen waves, found no imaginary mode at its own wavevectors.", "The remaining notes are on the crystal's structure and ground state.", "The crystal's relaxation began in space group R-3m with 4 atoms in the primitive cell, and didn't keep that symmetry.", "The magnetic order is undecided, since the states that were compared may fill their orbitals differently."]}, "run_times": {"this_property": ["Drawing of randomly displaced supercells: 1 s on 4 vCPUs (AMD EPYC).", "r²SCAN+U single point, 124 runs (spin-polarised): from 16 s (32 atoms, 18 k-points) to 50 s (40 atoms, 18 k-points) on 16 vCPUs (AMD EPYC), summing to 54 min.", "r²SCAN+U single point, 20 runs (24 atoms, spin-polarised): from 24 s (24 k-points) to 39 s (3×3×3 k-mesh) on 4 vCPUs (AMD EPYC), summing to 11 min.", "PBEsol+U single point, 5 runs (8 atoms, spin-polarised): from 6 s (80 k-points, light settings) to 13 s (560 k-points) on 4 vCPUs (AMD EPYC), summing to 41 s.", "PBEsol+U search for the lowest filling of the orbitals, 2 runs (8 atoms, 45 k-points, spin-polarised, light settings): 2 to 10 s each on 4 vCPUs (AMD EPYC).", "PBEsol+U relaxation (8 atoms, 120 k-points, spin-polarised, 8 steps): 15 s on 4 vCPUs (AMD EPYC).", "PBEsol+U single point with band energies (8 atoms, 560 k-points, bands at 446 k-points, spin-polarised): 12 s on 16 vCPUs (AMD EPYC).", "PBEsol+U single point with band energies, 2 runs (8 atoms, 560 k-points, spin-polarised): 13 s (bands at 33 k-points) and 14 s (bands at 23 k-points) on 4 vCPUs (AMD EPYC).", "PBEsol+U DFPT permittivity and Born charges with their ground state (8 atoms, 324 k-points, 360-point k-mesh for the field's response in a reduced basis, 1,344-point k-mesh for the sum of the electric susceptibility, spin-polarised): 2.5 min on 16 vCPUs (AMD EPYC).", "phono3py and FourPhonon, phonon Boltzmann transport with three-phonon scattering and randomly sampled four-phonon processes, after a fit of force constants to given forces (4 atoms, 4,114 three-phonon q-points): 6.8 min on 16 vCPUs (AMD EPYC).", "Together these used 18 vCPU-hours."]}}